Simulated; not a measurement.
{"formula": "Pd4Au4Sn", "space_group": "I4/mmm", "property": "electric field gradients and quadrupole couplings", "method": {"name": "r²SCAN", "program": "our DFT code", "known_error": "These runs use's own PAW data, which differ from the ground state's."}, "notes": ["The gradients are for atoms at rest. Vzz is the tensor's principal value of largest size. A coupling is the size of eQVzz/h, for the isotope's tabulated quadrupole moment Q (Stone, IAEA, INDC(NDS)-0833, 2021).", "Spin–orbit coupling is left out, which can move the gradients at and beside Au and Sn. In our tests it moved some heavy elements' by next to nothing, and Bi's in Bi₂Se₃ by over half."], "caution": "Some of these results are doubtful; see the notes after them.", "structure": {"cell": {"a": 8.412, "c": 4.244}, "sites": [["Pd", "8i", 0.3306, 0, 0], ["Au", "8h", 0.3303, 0.3303, 0], ["Sn", "2a", 0, 0, 0]], "relaxed_in": "r²SCAN", "starting_structure": "a calculated one from the Alexandria database"}, "values": {"sites": {"Pd": {"Vzz_1e21_V_per_m2": 4.86, "asymmetry": 0.01, "isotope": "105Pd", "quadrupole_coupling_size_MHz": 77.5, "highest_NQR_line_MHz": 23.3}, "Au": {"Vzz_1e21_V_per_m2": -8.76, "asymmetry": 0.57, "Vzz_axis": "at right angles to c", "isotope": "197Au", "quadrupole_coupling_size_MHz": 116, "highest_NQR_line_MHz": 61.0}, "Sn": {"Vzz_1e21_V_per_m2": 9.61, "asymmetry": 0.0}}}, "ground_state": {"method": "r²SCAN", "program": "our DFT code", "energy_above_hull_meV_per_atom": 83, "magnetic_order": "none"}, "notes_on_the_results": {"notes": ["By Löwdin's projections in our DFT code, Au's d orbitals hold 9.71 electrons, and dxy + dx²−y² − (dxz + dyz)/2 − dz² is −0.02, with z along the axis of Vzz. These counts move charge from anions to cations, so they compare only between sites with like neighbours, and to about 0.03 electron. A positive imbalance makes Vzz more positive, but uneven p orbitals, which aren't counted, often outweigh it.", "The gradient at Pd is what is left of large parts that cancel. In our repeats of gradients over 0.3 × 10²¹ V/m² that passed our other checks, our DFT code's and VASP's sizes differed by over a quarter at 3 of 36 sites of Pd.", "The gradient at Au is less sure than the known error says. Those of linear gold(I) were 11 to 38% too small, and those of square-planar gold(III) up to 1.9 mm/s off, most of all where the measured one is near zero.", "At Pd and Sn, a coarser mesh of k-points may change the gradient by up to a quarter, or by 0.04 × 10²¹ V/m² where it is small."]}, "run_times": {"this_property": ["Our DFT code, r²SCAN single point with electric field gradients (9 atoms, 2,880 k-points): 3.5 min on 4 vCPUs (Intel Xeon).", "Our DFT code, r²SCAN single point with electric field gradients on a coarser k-mesh as a check (9 atoms, 1,215 k-points): 1.8 min on 4 vCPUs (Intel Xeon).", "Our DFT code, r²SCAN single point (9 atoms, 648 k-points): 28 s on 4 vCPUs (Intel Xeon).", "Together these used 23 vCPU-minutes."]}}